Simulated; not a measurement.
{"material": "amorphous SiO₂/largely crystalline HfO₂ with an oxide layer of 75% Nb and 25% Mo", "family": "dipole layers between amorphous silica and largely crystalline hafnia", "design": {"dopant": "Mo", "codopant": "Nb", "share": 75}, "added_cations_1e14_per_cm2": {"Mo": 1.81, "Nb": 5.44}, "method": "Learned potentials made this structure. NEP89 quenched the two films, and PET-MAD relaxed them, and then, with every mass set to 25 u, melted the middle of the stack at 5000 K, held it at 3200 K for 4.5 ps, cooled it to 1400 K in 9 ps and then to 100 K, and relaxed it. r²SCAN at 500 eV (PAW, Γ point, dipole correction) then relaxed it for up to 12 steps, towards 0.12 eV/Å. Atoms tagged 0 stayed where the potentials put them, and those tagged 2 moved as one body. The undoped stacks' and crystalline oxides' values were calculated beforehand in the DFT code, with the same PAW files. A threshold shift is the vacuum step of a blank, which is the same stack with a layer of HfO₂, less this stack's.", "check_against_measurements": "This method missed its check: for six elements, differences between mean shifts were 0.32 V off, where 0.25 was allowed and predicting no change gives 0.44. That supports a large change's direction, and not its size. The other quantities are unchecked. No measured shift was compared for Mo. No measured shift was compared for Nb.", "limits": "There is no silicon channel, gate metal or fixed charge, and the layer was put at the interface by hand. The potentials have no explicit long-range electrostatics. PET-MAD's energies favour large dipoles more than r²SCAN's do, so it probably exaggerates differences between layers. The slab's free faces can set its gap. The melt's height is fixed by an assumed volume for each oxide, which the added thickness mostly repeats.", "note": "This is one small glass. Its step scatters from glass to glass by 0.6 to 1.2 V, depending on the layer, so only the mean of many is a prediction. A state's shares are as the DFT code divides it among the atoms, and another division would give other shares.", "zero_of_the_shifts": "The blank only adds HfO₂ to HfO₂, which should shift nothing, yet its vacuum step lies 0.26 ± 0.05 V from that of the stack with no layer, for an unknown cause. So the zero of these shifts is unsure by about that much, and those from the blank were mostly more negative than the measured ones. This layer's mean shift is negative from the blank and positive from the stack with no layer, so the calculation doesn't show which way it moves a threshold.", "threshold_shift_of_all_cells_V": {"mean": -0.178, "standard_error": 0.065, "cells": 124, "mean_from_the_stack_with_no_layer": 0.084}, "r2SCAN": {"vacuum_step_hafnia_less_silica_eV": -0.597, "slab_gap_eV": 2.417, "highest_filled_state_shares": {"Si": 0.0, "O": 0.95, "Hf": 0.05, "Nb": 0.0, "Mo": 0.0}, "lowest_empty_state_shares": {"Si": 0.0, "O": 0.37, "Hf": 0.02, "Nb": 0.09, "Mo": 0.52}, "threshold_shift_V": -1.269, "largest_force_left_eV_per_angstrom": 0.088, "dopants": {"Mo": {"effective_coordination_number": 4.56, "oxygen_bond_angstrom": 1.853, "share_of_its_oxygens_on_Si": 0.0, "share_of_its_oxygens_on_Hf": 0.55}, "Nb": {"effective_coordination_number": 4.77, "oxygen_bond_angstrom": 1.925, "share_of_its_oxygens_on_Si": 0.23, "share_of_its_oxygens_on_Hf": 0.5}}, "Si_O_Si_bridges": 45, "oxygens_on_one_Si": 6, "O_O_bonds": 0}, "structure_from_the_learned_potentials": {"cell_angstrom": [10.5, 10.5, 30.0], "elements": "Si O O O O Si O Si O O O O O O O O Si O O O O Si Si O Si Si Si Si O O O O O O O O O Si O O O Si Si O O O Si O Si Si Si Si O O Si O O O O O O O Si Si O O Si Si O Si O O O O O O O Hf O O O O O O Hf Hf Hf Hf Hf Hf Hf O O Hf Hf Hf Hf Hf Hf Hf Hf Hf Hf O O O O O Hf O O O Hf O O Hf O O O O O O O O O O O O O Hf O O Hf O O O O O Hf O O O O O Nb O O O O Mo O Nb Nb Nb O O O O O O O O Nb O Mo O O O Nb O O O O", "tags": "00000110011001011111111110001000100000011011111001110100100101001111111022111212111212111222212111111221221221112122111222122212221122221112211211111111111111111111111111111", "positions_angstrom": [[9.438, 1.567, 7.275], [3.667, 6.087, 7.434], [10.252, 8.343, 5.654], [7.912, 2.169, 7.428], [0.241, 3.894, 8.556], [1.08, 7.199, 11.123], [2.963, 5.593, 14.226], [0.986, 3.529, 7.182], [6.335, 0.138, 7.189], [6.823, 5.437, 11.214], [4.688, 9.912, 10.48], [3.45, 8.221, 8.957], [4.907, 9.695, 5.297], [1.607, 2.223, 10.364], [9.073, 8.654, 8.153], [0.57, 4.584, 13.631], [10.234, 5.966, 13.499], [6.6, 0.988, 11.618], [0.994, 5.721, 10.399], [6.123, 9.499, 15.448], [2.561, 7.824, 11.114], [6.343, 6.848, 10.589], [7.501, 1.69, 12.801], [0.628, 7.012, 12.672], [10.249, 5.014, 9.601], [6.342, 1.71, 7.544], [2.511, 9.424, 8.367], [1.383, 8.343, 5.858], [0.523, 9.752, 13.437], [2.467, 2.821, 7.305], [5.47, 8.047, 7.238], [5.261, 2.635, 6.728], [7.633, 3.266, 12.451], [9.355, 0.16, 6.494], [1.267, 4.969, 6.508], [10.402, 2.577, 6.419], [9.43, 6.233, 8.894], [3.481, 10.419, 5.709], [10.253, 1.352, 8.669], [1.816, 10.3, 9.484], [5.49, 6.459, 9.265], [2.72, 5.62, 6.188], [2.166, 4.271, 13.759], [9.211, 4.27, 10.611], [5.789, 1.611, 9.156], [5.251, 7.624, 11.514], [2.542, 2.216, 11.697], [7.583, 8.795, 5.909], [6.082, 9.27, 6.374], [5.299, 0.942, 10.596], [3.992, 8.669, 11.376], [9.124, 7.714, 9.452], [2.229, 6.995, 5.424], [10.324, 0.349, 11.018], [9.071, 9.065, 6.565], [2.196, 9.582, 5.139], [8.914, 9.663, 15.725], [1.453, 8.596, 7.464], [3.56, 4.339, 5.521], [7.684, 7.73, 10.235], [3.37, 10.364, 7.349], [10.402, 8.091, 10.4], [4.518, 7.212, 8.246], [3.714, 2.834, 6.208], [4.953, 2.456, 16.49], [8.816, 5.631, 12.814], [0.011, 0.544, 12.601], [8.113, 4.627, 11.757], [1.545, 1.327, 12.746], [0.738, 0.952, 9.844], [4.035, 1.744, 11.292], [3.457, 1.497, 5.278], [0.33, 9.893, 22.835], [3.834, 2.119, 23.043], [7.003, 0.795, 16.891], [1.947, 7.02, 16.974], [5.145, 6.324, 20.961], [7.333, 0.647, 24.423], [5.858, 3.698, 21.042], [7.329, 9.892, 22.836], [1.588, 0.399, 20.382], [9.248, 3.147, 21.285], [3.11, 6.085, 19.412], [5.581, 7.054, 24.854], [7.657, 2.792, 20.076], [3.832, 0.645, 24.422], [5.064, 7.488, 19.15], [2.616, 9.124, 17.201], [8.171, 2.481, 16.923], [2.081, 8.484, 23.319], [9.082, 3.237, 23.339], [9.08, 4.611, 24.808], [2.082, 1.797, 24.859], [10.116, 4.988, 20.819], [5.581, 8.484, 23.319], [0.522, 9.008, 20.221], [3.539, 9.903, 20.788], [4.047, 4.653, 20.649], [7.16, 5.846, 21.002], [5.468, 0.932, 18.402], [2.164, 2.182, 19.638], [7.33, 5.903, 24.433], [3.83, 5.904, 24.433], [5.406, 8.964, 21.052], [9.08, 7.052, 24.854], [5.58, 9.858, 24.786], [0.981, 9.138, 18.336], [2.079, 4.611, 24.808], [5.582, 3.235, 23.34], [6.035, 9.425, 18.523], [8.503, 9.508, 18.37], [8.06, 4.438, 16.457], [0.331, 5.903, 24.432], [3.978, 1.114, 19.792], [3.829, 4.643, 22.854], [0.332, 0.647, 24.422], [7.075, 7.432, 19.732], [4.507, 7.505, 17.095], [7.613, 7.4, 16.647], [0.33, 4.645, 22.852], [5.581, 4.612, 24.807], [7.332, 4.645, 22.853], [2.145, 8.517, 21.265], [0.331, 2.122, 23.043], [9.084, 9.856, 24.787], [2.08, 7.053, 24.852], [2.393, 3.426, 21.21], [3.831, 7.367, 23.037], [0.33, 7.366, 23.035], [9.081, 8.482, 23.319], [8.235, 4.779, 19.723], [0.925, 4.186, 19.284], [2.083, 3.236, 23.339], [9.082, 1.796, 24.861], [7.331, 7.366, 23.036], [7.333, 2.121, 23.044], [8.981, 2.307, 18.618], [3.532, 8.861, 19.078], [7.339, 9.419, 20.262], [5.584, 1.796, 24.861], [2.082, 9.858, 24.787], [0.434, 4.586, 16.716], [9.163, 9.005, 21.007], [3.826, 9.892, 22.834], [2.324, 9.869, 14.169], [6.69, 1.548, 14.211], [2.228, 3.099, 14.892], [3.795, 3.43, 18.932], [0.648, 6.704, 20.037], [4.86, 4.096, 17.423], [9.955, 6.492, 17.956], [3.494, 6.425, 15.919], [5.338, 0.674, 15.358], [8.976, 6.058, 16.529], [2.93, 8.31, 15.137], [9.05, 1.131, 13.029], [4.211, 0.091, 17.008], [5.522, 5.361, 18.542], [8.99, 6.31, 21.63], [2.713, 3.674, 12.364], [9.894, 6.571, 14.958], [5.103, 5.142, 15.949], [1.403, 5.843, 18.502], [3.545, 9.343, 12.751], [7.682, 9.288, 16.792], [1.777, 10.448, 15.857], [1.627, 2.01, 17.731], [6.429, 2.921, 18.319], [0.944, 2.892, 16.274], [3.048, 4.85, 17.081], [6.855, 0.905, 20.039], [9.818, 2.136, 15.806], [3.824, 0.698, 14.344]]}, "structure_after_r2SCAN": {"cell_angstrom": [10.5, 10.5, 30.0], "elements": "Si O O O O Si O Si O O O O O O O O Si O O O O Si Si O Si Si Si Si O O O O O O O O O Si O O O Si Si O O O Si O Si Si Si Si O O Si O O O O O O O Si Si O O Si Si O Si O O O O O O O Hf O O O O O O Hf Hf Hf Hf Hf Hf Hf O O Hf Hf Hf Hf Hf Hf Hf Hf Hf Hf O O O O O Hf O O O Hf O O Hf O O O O O O O O O O O O O Hf O O Hf O O O O O Hf O O O O O Nb O O O O Mo O Nb Nb Nb O O O O O O O O Nb O Mo O O O Nb O O O O", "tags": "00000110011001011111111110001000100000011011111001110100100101001111111022111212111212111222212111111221221221112122111222122212221122221112211211111111111111111111111111111", "positions_angstrom": [[9.438, 1.567, 7.275], [3.667, 6.087, 7.434], [10.252, 8.343, 5.654], [7.912, 2.169, 7.428], [0.241, 3.894, 8.556], [1.105, 7.258, 11.114], [3.048, 5.728, 14.357], [0.986, 3.529, 7.182], [6.335, 0.138, 7.189], [6.879, 5.524, 11.257], [4.69, 9.995, 10.517], [3.45, 8.221, 8.957], [4.907, 9.695, 5.297], [1.633, 2.285, 10.372], [9.073, 8.654, 8.153], [0.651, 4.726, 13.744], [10.279, 6.082, 13.567], [6.621, 1.082, 11.644], [1.049, 5.786, 10.361], [6.268, 9.741, 15.65], [2.573, 7.921, 11.135], [6.35, 6.906, 10.608], [7.542, 1.78, 12.824], [0.642, 7.085, 12.656], [10.292, 5.045, 9.605], [6.342, 1.71, 7.544], [2.511, 9.424, 8.367], [1.383, 8.343, 5.858], [0.611, 9.904, 13.555], [2.467, 2.821, 7.305], [5.47, 8.047, 7.238], [5.261, 2.635, 6.728], [7.677, 3.348, 12.462], [9.355, 0.16, 6.494], [1.267, 4.969, 6.508], [10.402, 2.577, 6.419], [9.43, 6.233, 8.894], [3.481, 10.419, 5.709], [10.253, 1.352, 8.669], [1.826, 10.336, 9.465], [5.49, 6.49, 9.292], [2.72, 5.62, 6.188], [2.252, 4.412, 13.849], [9.286, 4.348, 10.676], [5.801, 1.636, 9.16], [5.268, 7.702, 11.532], [2.565, 2.344, 11.718], [7.583, 8.795, 5.909], [6.082, 9.27, 6.374], [5.315, 1.022, 10.625], [4.008, 8.756, 11.426], [9.13, 7.721, 9.45], [2.229, 6.995, 5.424], [10.414, 0.404, 11.079], [9.071, 9.065, 6.565], [2.196, 9.582, 5.139], [9.055, 9.994, 15.886], [1.453, 8.596, 7.464], [3.56, 4.339, 5.521], [7.688, 7.777, 10.221], [3.37, 10.364, 7.349], [10.408, 8.121, 10.384], [4.518, 7.212, 8.246], [3.714, 2.834, 6.208], [5.104, 2.72, 16.646], [8.866, 5.69, 12.896], [0.08, 0.647, 12.664], [8.172, 4.716, 11.807], [1.588, 1.473, 12.786], [0.767, 0.999, 9.856], [4.056, 1.856, 11.304], [3.457, 1.497, 5.278], [0.488, 10.24, 23.007], [3.992, 2.466, 23.215], [7.13, 1.094, 17.023], [2.076, 7.264, 17.086], [5.3, 6.648, 21.102], [7.491, 0.994, 24.596], [5.994, 4.009, 21.225], [7.487, 10.24, 23.008], [1.741, 0.721, 20.53], [9.396, 3.463, 21.46], [3.249, 6.382, 19.566], [5.739, 7.401, 25.026], [7.787, 3.105, 20.287], [3.99, 0.992, 24.594], [5.232, 7.796, 19.279], [2.801, 9.331, 17.354], [8.293, 2.774, 17.134], [2.239, 8.831, 23.491], [9.24, 3.584, 23.511], [9.238, 4.958, 24.98], [2.241, 2.144, 25.031], [10.275, 5.312, 20.993], [5.74, 8.831, 23.491], [0.68, 9.342, 20.394], [3.707, 10.215, 20.953], [4.203, 4.977, 20.82], [7.33, 6.202, 21.184], [5.604, 1.232, 18.547], [2.31, 2.5, 19.792], [7.489, 6.251, 24.606], [3.989, 6.251, 24.605], [5.574, 9.303, 21.218], [9.239, 7.4, 25.026], [5.738, 10.205, 24.958], [1.192, 9.379, 18.515], [2.237, 4.958, 24.98], [5.74, 3.583, 23.512], [6.199, 9.72, 18.653], [8.676, 9.853, 18.535], [8.186, 4.74, 16.664], [0.489, 6.25, 24.604], [4.121, 1.419, 19.936], [3.987, 4.991, 23.026], [0.49, 0.994, 24.594], [7.24, 7.757, 19.889], [4.584, 7.751, 17.256], [7.827, 7.703, 16.817], [0.488, 4.992, 23.025], [5.739, 4.959, 24.98], [7.49, 4.993, 23.025], [2.302, 8.853, 21.43], [0.49, 2.469, 23.216], [9.242, 10.203, 24.959], [2.238, 7.4, 25.024], [2.53, 3.758, 21.366], [3.99, 7.714, 23.209], [0.488, 7.714, 23.208], [9.24, 8.83, 23.491], [8.376, 5.093, 19.926], [1.052, 4.507, 19.418], [2.241, 3.583, 23.511], [9.24, 2.143, 25.033], [7.489, 7.714, 23.208], [7.491, 2.469, 23.217], [9.097, 2.598, 18.82], [3.723, 9.168, 19.244], [7.5, 9.739, 20.41], [5.742, 2.143, 25.033], [2.24, 10.206, 24.96], [0.53, 4.883, 16.815], [9.314, 9.343, 21.177], [3.985, 10.239, 23.006], [2.434, 10.032, 14.286], [6.747, 1.672, 14.239], [2.316, 3.254, 14.996], [3.948, 3.734, 19.097], [0.8, 7.027, 20.211], [5.006, 4.374, 17.593], [10.108, 6.798, 18.11], [3.629, 6.634, 16.02], [5.458, 0.898, 15.504], [9.158, 6.319, 16.67], [3.114, 8.491, 15.233], [9.094, 1.218, 13.044], [4.338, 0.369, 17.154], [5.668, 5.645, 18.697], [9.164, 6.647, 21.796], [2.745, 3.794, 12.425], [9.956, 6.758, 15.002], [5.239, 5.419, 16.099], [1.546, 6.171, 18.664], [3.557, 9.447, 12.793], [7.848, 9.581, 16.964], [1.906, 10.586, 15.978], [1.754, 2.321, 17.887], [6.558, 3.225, 18.495], [1.055, 3.181, 16.423], [3.179, 5.095, 17.219], [6.99, 1.214, 20.184], [9.925, 2.421, 15.996], [3.957, 0.812, 14.455]]}, "run_times": ["melt and quench of 2 cells with the learned potential PET-MAD, 64 runs (173 atoms): 2,499 to 8,274 s each on 4 vCPUs (AMD EPYC, Intel Xeon).", "r²SCAN relaxation, 127 runs (173 atoms): 129 to 1,338 s each on 16 vCPUs (AMD EPYC, Intel Xeon).", "HSE06 single point, 4 runs (173 atoms): 445 to 1,099 s each on 16 vCPUs (AMD EPYC, Intel Xeon)."]}